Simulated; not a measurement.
{"formula": "C9H16N2O3", "space_group": "P-1", "property": "spin–orbit splittings at the band edges", "method": {"name": "r²SCAN with spin–orbit coupling", "program": "dft", "known_error": "In our tests on 11 semiconductors with no atom heavier than tellurium, r²SCAN's split-off energies were typically 5% under the measured ones (in Carrier and Wei, arXiv:cond-mat/0403409), while its gaps are usually too narrow, and its spin splittings have had only one test against measurement (Sakano et al., arXiv:1205.3005)."}, "notes": ["The bands, and so the gap, were made self-consistent with spin–orbit coupling, with no atom moved.", "The crystal has an inversion, which with time reversal keeps every level twofold, so no band's spins are split.", "Coordinates of k are in the reciprocal axes of the conventional cell.", "The remaining notes are on the crystal's structure and ground state.", "In a crystal of molecules, the gap in r²SCAN+rVV10 was typically 35 to 45% narrower than by G₀W₀ in our tests."], "values": {"r²SCAN_gap_without_the_coupling_eV": 4.14, "r²SCAN_gap_with_the_coupling_eV": 4.14, "valence_top_at": "zone-boundary point k = (0.5, 0, 0)", "conduction_bottom_at": "zone-boundary point k = (0, 0, 0.5)", "valence_spin_splitting_meV": 0, "valence_spin_splitting_coefficient_α_eV_Å": 0, "conduction_spin_splitting_meV": 0, "conduction_spin_splitting_coefficient_α_eV_Å": 0}, "structure": {"cell": {"a": 6.824, "b": 8.034, "c": 9.302, "alpha": 74.74, "beta": 78.86, "gamma": 80.87}, "sites": [["C", "2i", 0.0761, 0.0514, 0.2755], ["C", "2i", 0.0798, 0.1703, 0.7276], ["C", "2i", 0.0995, 0.7089, 0.8974], ["C", "2i", 0.1328, 0.3502, 0.6825], ["C", "2i", 0.1583, 0.025, 0.8227], ["C", "2i", 0.1877, 0.764, 0.4392], ["C", "2i", 0.3176, 0.001, 0.916], ["C", "2i", 0.3486, 0.8523, 0.4715], ["C", "2i", 0.3529, 0.4054, 0.1991], ["H", "2i", 0.0339, 0.3543, 0.0924], ["H", "2i", 0.0003, 0.4441, 0.6973], ["H", "2i", 0.1307, 0.7035, 1.0091], ["H", "2i", 0.0832, 0.7149, 0.5411], ["H", "2i", 0.1727, 0.1329, 0.2995], ["H", "2i", 0.1992, 0.3813, 0.563], ["H", "2i", 0.2302, 0.6456, 0.8362], ["H", "2i", 0.2423, 0.3642, 0.7485], ["H", "2i", 0.255, 0.6549, 0.3898], ["H", "2i", 0.2671, 0.935, 0.0331], ["H", "2i", 0.2864, 0.9632, 0.52], ["H", "2i", 0.3588, 0.1266, 0.9158], ["H", "2i", 0.4362, 0.7594, 0.5503], ["H", "2i", 0.4513, 0.9202, 0.8763], ["H", "2i", 0.4529, 0.8988, 0.3688], ["H", "2i", 0.4899, 0.413, 0.9264], ["O", "2i", 0.2678, 0.3398, 0.3286], ["O", "2i", 0.3633, 0.3466, 0.0833], ["O", "2i", 0.4388, 0.5519, 0.1815], ["N", "2i", 0.0591, 0.8896, 0.8179], ["N", "2i", 0.0658, 0.8815, 0.3316]], "relaxed_in": "r²SCAN+rVV10", "starting_structure": "a measured one from the Crystallography Open Database"}, "ground_state": {"method": "r²SCAN+rVV10", "program": "dft", "energy_above_hull_meV_per_atom": 112, "magnetic_order": "none"}, "notes_on_the_results": {"notes": ["Without the coupling, neither edge is a threefold level that lies clear of the other bands, so no split-off energy is given.", "The remaining notes are on the crystal's structure and ground state.", "Its volume ends 7% smaller than in the measured structure from which it began. The calculation leaves out thermal and zero-point expansion."]}, "run_times": {"this_property": ["r²SCAN single point, 2 runs (60 atoms): 11 s (24 k-points) and 16 s (90 k-points) on 16 vCPUs (Intel Xeon).", "r²SCAN single point with band energies, 2 runs (60 atoms, 24 k-points): 7 s (bands at 14 k-points) and 20 s (bands at 94 k-points) on 16 vCPUs.", "r²SCAN+SOC single point with band energies (60 atoms, 24 k-points, with a search for the band edges over many further k-points): 16 s on 16 vCPUs (AMD EPYC).", "Together these used 19 vCPU-minutes."]}}